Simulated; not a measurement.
{"formula": "Li2UO4", "space_group": "Pnma", "property": "relaxed structure and formation energy", "method": {"name": "r²SCAN", "program": "dft", "known_error": "On compounds of Pa to Cm in our tests, with or without rVV10, it missed over 50 measured formation enthalpies by 0.07 to 0.08 eV per atom and 147 volumes by 2.2% on average."}, "notes": ["A learned potential took the relaxation's first steps, and DFT finished it. No distortion of lower symmetry was looked for, except any that an order of spins or orbitals brings, so the crystal may be unstable against one.", "The values with spin–orbit coupling rest on a further run, with no atom moved. All the others leave it out. With Pa to Cm we haven't tested the coupling's effect on the formation energy against measurement, and it can differ much between functionals and between programs.", "The hull is built from a list of measured and predicted phases of these elements, in the same method. Most of those were relaxed by a learned potential and then loosely by DFT, which in a few left the potential's cell as it was.", "In our tests the cohesive energies of Th to Cm missed by up to 1 eV per atom.", "A label such as Li1 counts that element's sites, in the structure's order.", "The formation energy is relative to bcc Li, α-U and O₂ molecules.", "Uranium has no stable isotope, so this crystal is radioactive.", "Where empty 5f levels set the gap, that in r²SCAN can be far narrower than a hybrid functional's, and we haven't tested it against measurement.", "With spin–orbit coupling a gap in r²SCAN is usually too narrow, so it needn't be nearer the real one than the gap without."], "structure": {"cell": {"a": 10.513, "b": 6.061, "c": 5.11}, "sites": [["Li", "4a", 0, 0, 0], ["Li", "4c", 0.0746, 0.25, 0.4566], ["U", "4c", 0.262, 0.25, 0.0114], ["O", "4c", 0.1033, 0.25, 0.8212], ["O", "4c", 0.413, 0.25, 0.2201], ["O", "8d", 0.1636, 0.0142, 0.2653]], "relaxed_in": "r²SCAN", "before_relaxation": {"source": "a measured one from the Crystallography Open Database", "space_group": "Pnma", "cell": {"a": 10.547, "b": 6.065, "c": 5.134}, "sites": [["Li", "4a", 0, 0, 0], ["Li", "4c", 0.078, 0.25, 0.451], ["U", "4c", 0.2621, 0.25, 0.0102], ["O", "4c", 0.1, 0.25, 0.821], ["O", "4c", 0.414, 0.25, 0.215], ["O", "8d", 0.164, 0.018, 0.267]]}}, "values": {"formation_energy_eV_per_atom": -2.919, "energy_above_hull_meV_per_atom": 0, "cohesive_energy_eV_per_atom": 5.77, "band_gap_eV": 2.36, "gap_is_direct": false, "least_direct_gap_eV": 2.38, "density_g_per_cm3": 6.44, "volume_Å3_per_atom": 11.63, "magnetic_order": "none", "formation_energy_with_spin_orbit_eV_per_atom": -2.952, "band_gap_with_spin_orbit_eV": 1.95, "least_direct_gap_with_spin_orbit_eV": 1.95, "dimensions_of_bonding": 3, "is_polar": false, "nearest_neighbours_Å": {"Li–O": 1.89, "U–O": 1.91}, "neighbours": {"Li1": "6 O (2 at 2.08, 2 at 2.19 and 2 at 2.28 Å) [LiO₆ octahedron, angles 80 to 100°]", "Li2": "4 O (1 at 1.89, 1 at 1.92 and 2 at 1.97 Å) [LiO₄, with angles of 93, 101, 114 and 127°]", "U": "6 O (2 at 1.91 to 1.93 and 4 at 2.18 to 2.19 Å, the nearest two 176° apart) [UO₆ octahedron, uneven bonds, angles 81 to 94°]", "O1": "3 Li (1 at 1.89 and 2 at 2.08 Å) and 1 U at 1.93 Å", "O2": "1 U at 1.91 Å and 3 Li (1 at 1.92 and 2 at 2.28 Å)", "O3": "2 Li at 1.97 and 2.19 Å and 2 U at 2.18 and 2.19 Å"}, "shortest_distances_of_other_pairs_Å": {"Li–Li": 2.89, "Li–U": 3.01, "U–U": 3.97}, "lowest_mixture_of_other_formulas": [{"formula": "Li2U2O7", "space_group": "P2_1", "share_of_atoms": 0.524, "formation_energy_eV_per_atom": -3.016, "structure_is_by_analogy": true}, {"formula": "Li4UO5", "space_group": "I4/m", "share_of_atoms": 0.476, "formation_energy_eV_per_atom": -2.711, "structure_is_from": "the Materials Project"}], "energy_above_that_mixture_meV_per_atom": -48}, "measured": ["Measured at an unlisted temperature: a = 10.547 Å, b = 6.065 Å and c = 5.134 Å (Gebert et al., Journal of Inorganic and Nuclear Chemistry 40, 65, 1978; COD 4031453). The relaxed volume is 0.8% smaller. In the measured cell, the relaxed fractional coordinates put every atom within 0.05 Å of its measured place.", "Measured: formation enthalpy -1970 kJ/mol (298.15 K, solution calorimetry).", "Measured: formation enthalpy -1968.2 kJ/mol (298.15 K).", "Measured: formation enthalpy -2.913 eV/atom (298.15 K, solution calorimetry).", "Measured: volume 11.73 Å³/atom (diffraction)."], "notes_on_the_results": {"notes": ["Through its 6 O, Li1 shares edges with 4 Li and 2 U, and corners with 2 Li (Li–O–Li 111°) and 4 U. Through its 4 O, Li2 shares edges with 2 Li and 1 U, and corners with 2 Li (Li–O–Li 111°) and 4 U. Through its 6 O, U shares edges with 3 Li, and corners with 8 Li and 4 U (U–O–U 131°).", "Another structure of this formula, one built by analogy with a form of Na₂UO₄, in space group Pbam, lies 20 meV per atom above the crystal.", "The relaxed crystal is itself among the listed phases, one from the Materials Project, and the Materials Project or the COD lists a sample in its space group.", "No moments survive from a start with parallel spins.", "The band gap is indirect, from a point near k = (0.06, 0.37, 0.31) to the zone-boundary point k = (0.5, 0.5, 0.5). The least direct gap lies at a point near k = (0, 0.4, 0.33). Here k is in the reciprocal axes of the conventional cell."]}, "run_times": {"relaxation_and_ground_state": ["The learned potential PET-OMat, first guess at the structure, which DFT may not use (28 atoms): 11 s on 4 vCPUs (AMD EPYC).", "r²SCAN single point, 3 runs (28 atoms): from 21 s (16 k-points) to 69 s (120 k-points) on 4 vCPUs, summing to 1.9 min.", "r²SCAN relaxation (28 atoms, 36 k-points, 9 steps): 79 s on 4 vCPUs (Intel Xeon 6975P-C).", "r²SCAN single point with band energies, 2 runs (28 atoms, 36 k-points): 28 s (bands at 29 k-points) and 65 s (bands at 73 k-points) on 4 vCPUs (Intel Xeon).", "r²SCAN+SOC single point with band energies (28 atoms, 16 k-points, bands at 14 k-points): 7 s on one H100 GPU.", "r²SCAN+SOC single point with band energies (28 atoms, 16 k-points, with a search for the band edges over many further k-points): 9.1 min on 16 vCPUs (Intel Xeon).", "Together these used 2.8 vCPU-hours and 7 s of an H100."]}}